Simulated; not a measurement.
{"formula": "Rb2HfBr2Cl4", "space_group": "I4/mmm", "property": "Bader charges", "method": {"name": "r²SCAN+rVV10, with Bader's analysis of the density", "program": "our DFT code", "known_error": "In our tests on over 100 crystals, our DFT code's and VASP's mean charges of an element differed by 0.01 e in the median, and by about 0.3 e at most, in perchlorates, where our DFT code's match a calculation with all the electrons."}, "notes": ["A Bader charge is not an oxidation state: in a salt it's usually smaller, and in an alloy it also counts how the atoms share the space.", "Our own script averages the atoms' charges, and gives any maximum of the density on a bond between two like atoms of a non-metal or metalloid to those atoms.", "The values leave out spin–orbit coupling.", "The remaining notes are on the crystal's structure and ground state.", "The gap of a halide in r²SCAN+rVV10 is typically 25 to 35% too narrow, by our tests.", "With spin–orbit coupling a gap in r²SCAN+rVV10 is usually too narrow, so it needn't be nearer the real one than the gap without."], "structure": {"cell": {"a": 7.198, "c": 10.317}, "sites": [["Rb", "4d", 0, 0.5, 0.25], ["Hf", "2a", 0, 0, 0], ["Br", "4e", 0, 0, 0.2534], ["Cl", "8h", 0.2401, 0.2401, 0]], "relaxed_in": "r²SCAN+rVV10", "starting_structure": "a calculated one from the Alexandria database"}, "values": {"mean_charges_e": {"Rb": 0.88, "Hf": 2.44, "Br": -0.67, "Cl": -0.71}, "mean_basin_volumes_Å3": {"Rb": 28.1, "Hf": 11.6, "Br": 36.4, "Cl": 31.7}}, "ground_state": {"method": "r²SCAN+rVV10", "program": "our DFT code", "energy_above_hull_meV_per_atom": 3, "magnetic_order": "none"}, "notes_on_the_results": {"notes": ["The remaining notes are on the crystal's structure and ground state.", "The crystal's relaxation began in space group C2/m with 9 atoms in the primitive cell, and ended within 0.03 Å of the higher symmetry of space group I4/mmm."]}, "run_times": {"this_property": ["Our DFT code, r²SCAN+rVV10 single point with Bader charges (9 atoms, 144 k-points): 51 s on 4 vCPUs (Intel Xeon)."]}}